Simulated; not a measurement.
{"material": "β-AlIn₀.₂₅Ga₀.₇₅O₃/β-Al₀.₇₅Ga₁.₂₅O₃ on β-Al₁.₂₅Ga₀.₇₅O₃(001)", "family": "junctions of β-Ga₂O₃'s alloys", "design": {"substrate": "beta-Al1.25Ga0.75O3", "face": "001", "first": "beta-AlIn0.25Ga0.75O3", "second": "beta-Al0.75Ga1.25O3"}, "junction": "β-AlIn₀.₂₅Ga₀.₇₅O₃/β-Al₀.₇₅Ga₁.₂₅O₃ on β-Al₁.₂₅Ga₀.₇₅O₃(001)", "structure": "β-gallia", "substrate": "β-Al₁.₂₅Ga₀.₇₅O₃", "face": "(001)", "method": {"program": "dft", "version": "0.2.0 for most permittivities and relaxations of superlattices", "settings": "PAW at 520 eV. Each layer is relaxed in r²SCAN as a strained bulk crystal. Its band edges are those of a dielectric-dependent hybrid, which is PBE0 with its share of exact exchange set once to the inverse of the layer's electronic permittivity in r²SCAN. r²SCAN adds the shifts from a finer k-mesh and from spin–orbit coupling. The potentials at the atoms of an r²SCAN superlattice line up the two layers, whose middles are held while the interfaces relax, and the barriers are the mean of its two interfaces'."}, "check_against_measurements": {"summary": "The barrier for electrons was compared with 10 measured junctions of β-(Al,Ga)₂O₃ on β-Ga₂O₃ (Bhuiyan et al., 2020, 2021 and 2023; Wakabayashi et al., 2018), each a valence offset from photoemission plus measured gaps, with up to 52% Al, which was rounded to eighths. Its mean error was 0.07 eV in a value and 0.12 eV in a change between two junctions, but nine of the ten come from one laboratory and are uncertain by 0.15 to 0.2 eV, and four are on (100), which isn't offered here since its calculated value depends by up to 0.2 eV on where the alloy's cell is cut. The barrier for holes, on which the type of alignment rests, failed its check, and the face's effect, alloys with In or more Al, other substrates and the gaps are unchecked.", "properties": {"barrier for electrons": {"bar": "met", "least_change_taken_as_resolved": "0.2 eV"}}, "failed": {"barrier for holes": "an error in a change of 0.133 eV, against a bar of 0.06 and 0.125 for predicting no change"}}, "warnings": "An alloy is one small ordered cell, the interfaces are undoped, and the atoms don't vibrate. Whether a layer could be grown, or would relax its strain, separate or take another structure, is untested.", "definitions": "The barrier for electrons is the second layer's conduction edge less the first's, and that for holes is the first's valence edge less the second's. Of the four methods, the last is the result, and the only one that the check against measurements speaks of. The substrate only sets the lattice in the plane. Strain is positive under tension, against a lattice that in an alloy is interpolated linearly between calculated ones.", "barriers_from_the_first_layer_into_the_second_eV": {"r²SCAN": {"electrons": 0.197, "holes": -0.001}, "HSE06": {"electrons": 0.233, "holes": -0.006}, "dielectric-dependent hybrid": {"electrons": 0.23, "holes": -0.032}, "that hybrid with spin–orbit coupling": {"electrons": 0.23, "holes": -0.031}}, "calculated_alignment": "between straddling and staggered, as one barrier is under 0.1 eV", "layers": [{"material": "β-AlIn₀.₂₅Ga₀.₇₅O₃", "is_an_ordered_model_of_an_alloy": true, "strains_along_the_cell_vectors_in_the_plane_percent": [-1.95, -2.09], "principal_strains_in_the_plane_percent": [-2.09, -1.95], "strain_along_the_growth_percent": 1.56, "mean_bonds_A": {"In–O": 2.118, "Al–O": 1.932, "Ga–O in tetrahedra": 1.831, "Al–O in tetrahedra": 1.788}, "electronic_permittivity_r2scan": 3.4, "share_of_exact_exchange": 0.294, "orbitals_of_the_edges_r2scan": {"valence": {"O 2p": 0.979, "Al 3p": 0.006}, "conduction": {"O 2s": 0.286, "O 2p": 0.099, "In 5s": 0.172, "Al 3s": 0.125, "Al 3p": 0.008, "Ga 4s": 0.288, "Ga 4p": 0.017}}, "gap_eV": {"r²SCAN": 3.563, "HSE06": 4.671, "dielectric-dependent hybrid": 5.859, "that hybrid with spin–orbit coupling": 5.86}, "structure_before_relaxing_A": {"symbols": ["O", "O", "O", "O", "O", "O", "O", "O", "O", "O", "O", "O", "In", "Al", "Al", "Al", "Ga", "Ga", "Al", "Ga"], "cell": [[11.975, 0.0, 0.0], [0.0, 2.958, 0.0], [-1.357192, 0.0, 5.677992]], "positions": [[1.826584, 0.0, 0.624579], [7.814084, 1.479, 0.624579], [5.590802, 0.0, 1.459244], [11.578302, 1.479, 1.459244], [9.310232, 0.0, 2.481283], [3.322732, 1.479, 2.481283], [1.307576, 0.0, 3.19671], [7.295076, 1.479, 3.19671], [5.027006, 0.0, 4.218748], [-0.960494, 1.479, 4.218748], [8.791224, 0.0, 5.053413], [2.803724, 1.479, 5.053413], [7.477342, 0.0, 1.78289], [1.489842, 1.479, 1.78289], [3.140466, 0.0, 3.895103], [9.127966, 1.479, 3.895103], [10.619026, 0.0, 1.163988], [4.631526, 1.479, 1.163988], [-0.001218, 0.0, 4.514004], [5.986282, 1.479, 4.514004]]}, "structure_after_relaxing_A": {"symbols": ["O", "O", "O", "O", "O", "O", "O", "O", "O", "O", "O", "O", "In", "Al", "Al", "Al", "Ga", "Ga", "Al", "Ga"], "cell": [[11.975, 0.0, 0.0], [0.0, 2.958, 0.0], [-1.358733, 0.0, 5.696381]], "positions": [[1.83934, 0.0, 0.650428], [7.956663, 1.479, 0.485571], [5.397409, -0.0, 1.340729], [11.653132, 1.479, 1.490907], [9.471416, 0.0, 2.641515], [3.219327, 1.479, 2.490013], [1.262859, -0.0, 3.198102], [7.380559, 1.479, 3.384595], [4.899843, -0.0, 4.159731], [-0.839654, 1.479, 4.329918], [8.963543, 0.0, 5.085032], [2.704399, 1.479, 4.928743], [7.43146, 0.0, 1.839864], [1.446951, 1.479, 1.823172], [3.065667, -0.0, 3.80949], [9.292738, 1.479, 3.989378], [10.642085, 0.0, 1.186999], [4.374451, 1.479, 1.029637], [0.080889, 0.0, 4.590338], [5.919598, 1.479, 4.509644]]}}, {"material": "β-Al₀.₇₅Ga₁.₂₅O₃", "is_an_ordered_model_of_an_alloy": true, "strains_along_the_cell_vectors_in_the_plane_percent": [-0.92, -1.1], "principal_strains_in_the_plane_percent": [-1.1, -0.92], "strain_along_the_growth_percent": 0.48, "mean_bonds_A": {"Al–O": 1.925, "Ga–O": 1.978, "Ga–O in tetrahedra": 1.838}, "electronic_permittivity_r2scan": 3.44, "share_of_exact_exchange": 0.291, "orbitals_of_the_edges_r2scan": {"valence": {"O 2p": 0.986, "Ga 3d": 0.005}, "conduction": {"O 2s": 0.31, "O 2p": 0.053, "Al 3s": 0.126, "Ga 4s": 0.494, "Ga 4p": 0.014}}, "gap_eV": {"r²SCAN": 3.759, "HSE06": 4.898, "dielectric-dependent hybrid": 6.058, "that hybrid with spin–orbit coupling": 6.058}, "structure_before_relaxing_A": {"symbols": ["O", "O", "O", "O", "O", "O", "O", "O", "O", "O", "O", "O", "Al", "Al", "Al", "Ga", "Ga", "Ga", "Ga", "Ga"], "cell": [[11.975, 0.0, 0.0], [0.0, 2.958, 0.0], [-1.386858, 0.0, 5.604031]], "positions": [[1.823321, 0.0, 0.616443], [7.810821, 1.479, 0.616443], [5.583178, 0.0, 1.440236], [11.570678, 1.479, 1.440236], [9.297268, 0.0, 2.448962], [3.309768, 1.479, 2.448962], [1.290874, 0.0, 3.15507], [7.278374, 1.479, 3.15507], [5.004965, 0.0, 4.163795], [-0.982535, 1.479, 4.163795], [8.764822, 0.0, 4.987588], [2.777322, 1.479, 4.987588], [7.468027, 0.0, 1.759666], [1.480527, 1.479, 1.759666], [3.120116, 0.0, 3.844365], [9.107616, 1.479, 3.844365], [10.612944, 0.0, 1.148826], [4.625444, 1.479, 1.148826], [-0.024802, 0.0, 4.455205], [5.962698, 1.479, 4.455205]]}, "structure_after_relaxing_A": {"symbols": ["O", "O", "O", "O", "O", "O", "O", "O", "O", "O", "O", "O", "Al", "Al", "Al", "Ga", "Ga", "Ga", "Ga", "Ga"], "cell": [[11.975, 0.0, 0.0], [0.0, 2.958, 0.0], [-1.400184, 0.0, 5.596529]], "positions": [[1.844265, 0.0, 0.681668], [7.770817, 1.479, 0.645459], [5.60898, 0.0, 1.423476], [11.645598, 1.479, 1.454622], [9.252727, -0.0, 2.41551], [3.287528, 1.479, 2.463123], [1.325484, 0.0, 3.13487], [7.239055, 1.479, 3.100517], [4.928271, -0.0, 4.149099], [-0.978223, 1.479, 4.174523], [8.714094, -0.0, 4.992316], [2.753957, 1.479, 4.926027], [7.428606, -0.0, 1.758846], [1.490356, 1.479, 1.798487], [3.12367, 0.0, 3.806011], [9.108202, 1.479, 3.820696], [10.615791, 0.0, 1.153341], [4.583937, 1.479, 1.113644], [0.046781, 0.0, 4.49353], [5.958263, 1.479, 4.459523]]}}], "superlattice": {"thicknesses_A": {"β-Al₀.₇₅Ga₁.₂₅O₃": 14.0, "β-AlIn₀.₂₅Ga₀.₇₅O₃": 14.2}, "atoms_held": [1, 4, 7, 10, 13, 16, 19, 21, 23, 25, 26, 28, 31, 34, 37, 39, 41, 44, 46, 48, 51, 53, 54, 56, 58, 60, 63, 66, 69, 72, 75, 78, 80, 82, 85, 88, 91, 93, 95, 98], "structure_before_relaxing_A": {"symbols": ["O", "O", "O", "O", "O", "O", "O", "O", "O", "O", "O", "O", "O", "O", "O", "O", "O", "O", "O", "O", "O", "O", "O", "O", "O", "O", "O", "O", "O", "O", "Al", "Al", "Al", "Al", "Al", "Al", "Al", "Al", "Ga", "Ga", "Ga", "Ga", "Ga", "Ga", "Ga", "Ga", "Ga", "Ga", "Ga", "Ga", "O", "O", "O", "O", "O", "O", "O", "O", "O", "O", "O", "O", "O", "O", "O", "O", "O", "O", "O", "O", "O", "O", "O", "O", "O", "O", "O", "O", "O", "O", "In", "In", "Al", "Al", "Al", "Al", "Al", "Al", "Al", "Al", "Ga", "Ga", "Ga", "Ga", "Al", "Al", "Al", "Ga", "Ga", "Ga"], "cell": [[11.975, 0.0, 0.0], [0.0, 2.958, 0.0], [5.077707, 0.0, 28.232275]], "positions": [[1.844265, 0.0, 0.681668], [12.419081, 0.0, 6.278197], [11.018897, 0.0, 11.874726], [7.770817, 1.479, 0.645459], [6.370633, 1.479, 6.241988], [4.970449, 1.479, 11.838517], [5.60898, 0.0, 1.423476], [4.208796, 0.0, 7.020005], [2.808612, 0.0, 12.616534], [11.645598, 1.479, 1.454622], [10.245414, 1.479, 7.051151], [8.84523, 1.479, 12.64768], [9.252727, 0.0, 2.41551], [7.852543, 0.0, 8.012039], [6.452359, 0.0, 13.608568], [3.287528, 1.479, 2.463123], [1.887344, 1.479, 8.059652], [12.46216, 1.479, 13.656181], [1.325484, 0.0, 3.13487], [11.9003, 0.0, 8.731399], [7.239055, 1.479, 3.100517], [5.838871, 1.479, 8.697046], [4.928271, 0.0, 4.149099], [3.528087, 0.0, 9.745628], [10.996777, 1.479, 4.174523], [9.596593, 1.479, 9.771052], [8.714094, 0.0, 4.992316], [7.31391, 0.0, 10.588845], [2.753957, 1.479, 4.926027], [13.328773, 1.479, 10.522556], [7.428606, 0.0, 1.758846], [6.028422, 0.0, 7.355375], [4.628238, 0.0, 12.951904], [1.490356, 1.479, 1.798487], [12.065172, 1.479, 7.395016], [10.664988, 1.479, 12.991545], [3.12367, 0.0, 3.806011], [1.723486, 0.0, 9.40254], [9.108202, 1.479, 3.820696], [7.708018, 1.479, 9.417225], [10.615791, 0.0, 1.153341], [9.215607, 0.0, 6.74987], [7.815423, 0.0, 12.346399], [4.583937, 1.479, 1.113644], [3.183753, 1.479, 6.710173], [13.758569, 1.479, 12.306702], [12.021781, 0.0, 4.49353], [10.621597, 0.0, 10.090059], [5.958263, 1.479, 4.459523], [4.558079, 1.479, 10.056052], [9.634513, 0.0, 17.489941], [8.27578, 0.0, 23.186322], [3.776836, 1.479, 17.325084], [14.393103, 1.479, 23.021465], [13.192582, 0.0, 18.180242], [11.833849, 0.0, 23.876623], [7.473305, 1.479, 18.33042], [6.114572, 1.479, 24.026801], [5.291589, 0.0, 19.481028], [15.907856, 0.0, 25.177409], [11.0145, 1.479, 19.329526], [9.655767, 1.479, 25.025907], [10.416765, 0.0, 14.341234], [9.058032, 0.0, 20.037615], [7.699299, 0.0, 25.733996], [4.559465, 1.479, 14.527727], [15.175732, 1.479, 20.224108], [13.816999, 1.479, 25.920489], [14.053749, 0.0, 15.302863], [12.695016, 0.0, 20.999244], [11.336283, 0.0, 26.695625], [8.314252, 1.479, 15.47305], [6.955519, 1.479, 21.169431], [5.596786, 1.479, 26.865812], [6.142449, 0.0, 16.228164], [4.783716, 0.0, 21.924545], [15.399983, 0.0, 27.620926], [11.858305, 1.479, 16.071875], [10.499572, 1.479, 21.768256], [9.140839, 1.479, 27.464637], [15.226633, 0.0, 18.679377], [13.8679, 0.0, 24.375758], [9.242124, 1.479, 18.662685], [7.883391, 1.479, 24.359066], [12.219573, 0.0, 14.952622], [10.86084, 0.0, 20.649003], [9.502107, 0.0, 26.345384], [6.471644, 1.479, 15.13251], [5.112911, 1.479, 20.828891], [15.729178, 1.479, 26.525272], [6.462258, 0.0, 18.026512], [5.103525, 0.0, 23.722893], [12.169624, 1.479, 17.86915], [10.810891, 1.479, 23.565531], [9.234795, 0.0, 15.73347], [7.876062, 0.0, 21.429851], [6.517329, 0.0, 27.126232], [3.098504, 1.479, 15.652776], [13.714771, 1.479, 21.349157], [12.356038, 1.479, 27.045538]]}, "structure_after_relaxing_A": {"symbols": ["O", "O", "O", "O", "O", "O", "O", "O", "O", "O", "O", "O", "O", "O", "O", "O", "O", "O", "O", "O", "O", "O", "O", "O", "O", "O", "O", "O", "O", "O", "Al", "Al", "Al", "Al", "Al", "Al", "Al", "Al", "Ga", "Ga", "Ga", "Ga", "Ga", "Ga", "Ga", "Ga", "Ga", "Ga", "Ga", "Ga", "O", "O", "O", "O", "O", "O", "O", "O", "O", "O", "O", "O", "O", "O", "O", "O", "O", "O", "O", "O", "O", "O", "O", "O", "O", "O", "O", "O", "O", "O", "In", "In", "Al", "Al", "Al", "Al", "Al", "Al", "Al", "Al", "Ga", "Ga", "Ga", "Ga", "Al", "Al", "Al", "Ga", "Ga", "Ga"], "cell": [[11.975, 0.0, 0.0], [0.0, 2.958, 0.0], [5.077707, 0.0, 28.232275]], "positions": [[1.807367, 0.0, 0.600903], [12.419081, 0.0, 6.278197], [10.993122, 0.0, 11.89698], [7.759593, 1.479, 0.655311], [6.370633, 1.479, 6.241988], [5.007442, 1.479, 11.866579], [5.607095, 0.0, 1.388815], [4.208796, 0.0, 7.020005], [2.842423, 0.0, 12.664782], [11.64275, 1.479, 1.499306], [10.245414, 1.479, 7.051151], [8.825144, 1.479, 12.647284], [9.250169, 0.0, 2.409393], [7.852543, 0.0, 8.012039], [6.511214, 0.0, 13.706573], [3.280765, 1.479, 2.430943], [1.887344, 1.479, 8.059652], [12.447978, 1.479, 13.656163], [1.329089, 0.0, 3.123201], [11.9003, 0.0, 8.731399], [7.235485, 1.479, 3.10127], [5.838871, 1.479, 8.697046], [4.926393, 0.0, 4.134547], [3.528087, 0.0, 9.745628], [10.992414, 1.479, 4.192118], [9.596593, 1.479, 9.771052], [8.714094, 0.0, 4.992316], [7.306334, 0.0, 10.594643], [2.753957, 1.479, 4.926027], [13.342876, 1.479, 10.539997], [7.422944, 0.0, 1.773692], [6.028422, 0.0, 7.355375], [4.688667, 0.0, 13.004475], [1.490088, 1.479, 1.749337], [12.065172, 1.479, 7.395016], [10.629333, 1.479, 13.019404], [3.112275, 0.0, 3.793862], [1.723486, 0.0, 9.40254], [9.114659, 1.479, 3.819591], [7.708018, 1.479, 9.417225], [10.633203, 0.0, 1.156096], [9.215607, 0.0, 6.74987], [7.800607, 0.0, 12.358616], [4.574346, 1.479, 1.082597], [3.183753, 1.479, 6.710173], [13.779373, 1.479, 12.325573], [12.021781, 0.0, 4.49353], [10.61989, 0.0, 10.104134], [5.958263, 1.479, 4.459523], [4.565918, 1.479, 10.074547], [9.610036, 0.0, 17.474999], [8.27578, 0.0, 23.186322], [3.804202, 1.479, 17.310731], [14.393103, 1.479, 23.021465], [13.192582, 0.0, 18.180242], [11.833185, 0.0, 23.860082], [7.473305, 1.479, 18.33042], [6.121321, 1.479, 24.039662], [5.291589, 0.0, 19.481028], [15.892278, 0.0, 25.163294], [11.0145, 1.479, 19.329526], [9.667444, 1.479, 25.040488], [10.439083, 0.0, 14.375337], [9.058032, 0.0, 20.037615], [7.723577, 0.0, 25.761098], [4.544696, 1.479, 14.346959], [15.175732, 1.479, 20.224108], [13.809286, 1.479, 25.94957], [14.090493, 0.0, 15.3531], [12.695016, 0.0, 20.999244], [11.385009, 0.0, 26.695346], [8.267181, 1.479, 15.420768], [6.955519, 1.479, 21.169431], [5.568862, 1.479, 26.838425], [6.099401, 0.0, 16.190929], [4.783716, 0.0, 21.924545], [15.366442, 0.0, 27.603488], [11.876609, 1.479, 16.084676], [10.499572, 1.479, 21.768256], [9.235792, 1.479, 27.523058], [15.226633, 0.0, 18.679377], [13.848581, 0.0, 24.38587], [9.242124, 1.479, 18.662685], [7.899333, 1.479, 24.369064], [12.266287, 0.0, 14.988555], [10.86084, 0.0, 20.649003], [9.5423, 0.0, 26.384163], [6.397915, 1.479, 15.0743], [5.112911, 1.479, 20.828891], [15.705563, 1.479, 26.502584], [6.451239, 0.0, 18.005273], [5.103525, 0.0, 23.722893], [12.179701, 1.479, 17.87644], [10.810891, 1.479, 23.565531], [9.199723, 0.0, 15.723788], [7.876062, 0.0, 21.429851], [6.492963, 0.0, 27.094361], [3.170059, 1.479, 15.60384], [13.714771, 1.479, 21.349157], [12.375524, 1.479, 27.13078]]}}, "run_times": ["r²SCAN relaxation of a strained layer in the DFT code, 2 runs (20 atoms): 31 to 34 s each on 16 vCPUs (AMD EPYC).", "r²SCAN bands and permittivity of a strained layer in the DFT code, 2 runs (20 atoms): 119 to 122 s each on 16 vCPUs (Intel Xeon).", "r²SCAN, HSE06, dielectric-dependent hybrid and spin–orbit levels of a strained layer in the DFT code, 2 runs (20 atoms): 77 to 100 s each on 16 vCPUs (AMD EPYC, Intel Xeon).", "r²SCAN relaxation of the superlattice (100 atoms): 73 s on 16 vCPUs (AMD EPYC)."]}